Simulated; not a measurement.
{"formula": "CrMnP2", "space_group": "Pmn2_1", "property": "a calculation that gave no result", "of": {"calculation": "magnetocrystalline anisotropy", "settings": {"functional": "r2SCAN", "self-consistent": false}}, "method": {"name": "magnetocrystalline anisotropy, for the crystal as relaxed in r²SCAN", "program": "dft"}, "notes": ["The remaining notes are on the crystal's structure and ground state.", "r²SCAN puts the magnetic metals Cr, Fe and Co too low in energy beside many of their compounds, so one that has been made can seem unstable, most of all where that element is among its competing phases.", "r²SCAN can give a metal moments that are too large, or that the real one lacks, and can choose the wrong order."], "caution": "The crystal's structure or ground state is in some doubt; see the notes after the results.", "structure": {"cell": {"a": 3.459, "b": 5.387, "c": 5.982}, "sites": [["Cr", "2a", 0, 0.238, 0], ["Mn", "2a", 0, 0.7367, 0.0882], ["P", "2a", 0, 0.0426, 0.3715], ["P", "2a", 0, 0.5531, 0.7183]], "relaxed_in": "r²SCAN", "starting_structure": "a calculated one from the Open Quantum Materials Database"}, "ground_state": {"method": "r²SCAN", "program": "dft", "energy_above_hull_meV_per_atom": 13, "magnetic_order": "ferrimagnetic"}, "notes_on_the_results": {"notes": ["The anisotropy is not settled, since the spins' response to spin–orbit coupling comes out unstable. An unstable response may be the method's fault, or the calculated collinear order may be no minimum.", "The remaining notes are on the crystal's structure and ground state.", "Another structure of this formula, one from the Materials Project in space group Pmc2_1, lies 7 meV per atom below the crystal."]}, "run_times": {"this_calculation": ["r²SCAN single point with force-theorem magnetic anisotropy, stopped by an error, 3 runs (8 atoms, 432 k-points, spin-polarised): 38 to 94 s each on 16 vCPUs (AMD EPYC), summing to 3.1 min."]}}